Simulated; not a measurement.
{"formula": "Y2In2SeS3", "space_group": "P3m1", "property": "lattice thermal conductivity", "of": {"temperature_K": 600}, "method": {"name": "the phonons' Boltzmann equation by relaxation times, with three-phonon and isotope scattering, and wave-like tunnelling between branches, on forces from r²SCAN+rVV10", "program": "The DFT code and phono3py 4.13, with our own scripts for the force constants", "known_error": "In our tests near 300 K, some in PBEsol, crystals that were too anharmonic for this method or had imaginary modes came out at 0.3 to 4 times the measured value."}, "notes": ["Se and S are ordered here on sites with like surroundings, over which a real sample may mix them at random. The conductivity is the ordered model's. Scattering by disorder is left out, so the disordered alloy's may be several times lower, above all where it mixes unlike masses.", "An element's sites are numbered in the order in which the structure lists them.", "Wavevectors q are in the reciprocal axes of the conventional cell."], "caution": "Some of these results are doubtful; see the notes after them.", "values": {"conductivity_W_per_m_K": null}, "structure": {"cell": {"a": 3.983, "c": 15.096}, "sites": [["Y", "1a", 0, 0, 0], ["Y", "1a", 0, 0, 0.4925], ["In", "1b", "1/3", "2/3", 0.2438], ["In", "1c", "2/3", "1/3", 0.7508], ["Se", "1b", "1/3", "2/3", 0.6049], ["S", "1b", "1/3", "2/3", 0.9022], ["S", "1c", "2/3", "1/3", 0.1015], ["S", "1c", "2/3", "1/3", 0.3953]], "relaxed_in": "r²SCAN+rVV10", "starting_structure": "a calculated one from the Open Quantum Materials Database"}, "ground_state": {"method": "r²SCAN+rVV10", "program": "dft", "energy_above_hull_meV_per_atom": 87, "magnetic_order": "none"}, "notes_on_the_results": {"notes": ["The conductivity isn't settled, since the fitted force constants give imaginary phonons, among them one of 11i cm⁻¹ at q = (1/3, 1/3, 1/3) (in the Brillouin zone of P3m1), moving the atoms mostly along c, with 99% of its kinetic energy on In (99% on In1), so the crystal may be unstable at 0 K in this method, though the error from the fit or the k-points can be as large in a soft mode.", "With the imaginary modes simply left out, phono3py gives 0.44 W/(m K) at 600 K, as a mean over directions, with principal values from 0.26 to 0.54. That is by relaxation times and tunnelling, and without four-phonon scattering. It may be far off, and counts as no value. In our test in DFT, five real crystals with modes of up to 110i cm⁻¹ came out at 0.3 to 1.9 times their measured conductivities.", "In its harmonic spectrum, by frozen waves, a mode at Γ or on the zone's boundary is too soft, beside the calculation's noise, to be sure of its frequency or that it's real.", "The remaining notes are on the crystal's structure and ground state.", "At its size, the gap in r²SCAN+rVV10 is typically 20 to 40% too narrow, by our tests, and can be under half the real one."]}, "run_times": {"this_property": ["Drawing of randomly displaced supercells: 2 s on 4 vCPUs (AMD EPYC).", "r²SCAN+rVV10 single point, 82 runs: from 4 s (32 atoms, 8 k-points) to 36 s (40 atoms, 8 k-points) on 16 vCPUs, summing to 16 min.", "r²SCAN+rVV10 single point, 92 runs: from 16 s (24 atoms, 8 k-points) to 31 s (40 atoms, 4 k-points) on 4 vCPUs (Intel Xeon), summing to 37 min.", "r²SCAN DFPT permittivity and Born charges with their ground state (8 atoms, 98 k-points, further k-points of its own for the field's response): 33 s on 16 vCPUs (Intel Xeon).", "phono3py, harmonic phonons, after a fit of force constants to given forces (8 atoms, 1,445 q-points): 45 s on 16 vCPUs (AMD EPYC).", "phono3py, phonon Boltzmann transport by relaxation times with three-phonon scattering, after a fit of force constants to given forces (8 atoms, 1,445 q-points): 3.4 min on 16 vCPUs (AMD EPYC).", "Together these used 8.0 vCPU-hours."]}}